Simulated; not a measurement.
{"title": "Next cycle's ligand exchange, on α-cristobalite SiO₂(101) with 4.9 single silanols per nm²: first HfCl₄ binds at O–H and loses Cl as HCl; then H₂O replaces the grafted group's Cl with OH, releasing HCl (three times); and in this step ZrCl₄ binds at the grafted group's O–H and loses Cl as HCl", "sort": "next cycle's ligand exchange", "process": "Steps of this sort occur in a precursor's half-cycle of atomic layer deposition. These molecules and this surface are one of many combinations that were calculated for comparison, and need not be a working process.", "equation": "Hf–O–H* + ZrCl₄ → Hf–O–ZrCl₃* + HCl", "notation": "A star marks what is bound to the surface. The atoms before a grafted atom count the surface's hydrogens that its ligands have taken, and it may be bonded to more.", "surface": "α-cristobalite SiO₂(101) with 4.9 single silanols per nm², carrying the product of O–H* + HfCl₄ → O–HfCl₃* + HCl, and then of O–HfCl₃* + H₂O → O–HfCl₂(OH)* + HCl, and then of O–HfCl₂(OH)* + H₂O → O–HfCl(OH)₂* + HCl, and then of O–HfCl(OH)₂* + H₂O → O–Hf(OH)₃* + HCl. Its Hf atom is bonded to one O and one OH of the face's own", "molecules": ["HfCl₄, hafnium tetrachloride", "H₂O, water", "ZrCl₄, zirconium tetrachloride", "HCl, hydrogen chloride"], "series": [{"series": "on α-cristobalite SiO₂(101) with 4.9 single silanols per nm²: first HfCl₄ binds at O–H and loses Cl as HCl; then H₂O replaces the grafted group's Cl with OH, releasing HCl (three times); and in this step MCl₄ binds at the grafted group's O–H and loses Cl as HCl", "what_changes": "the central atom M", "here": "Zr"}, {"series": "on α-cristobalite SiO₂(101) with 4.9 single silanols per nm²: first HfCl₄ binds at O–H and loses Cl as HCl; then H₂O replaces the grafted group's Cl with OH, releasing HCl (three times); and in this step ZrL₄ binds at the grafted group's O–H and loses L as HL", "what_changes": "the ligand L", "here": "Cl"}, {"series": "on α-cristobalite SiO₂(101) with 4.9 single silanols per nm², at a grafted M–OH: ZrCl₄ binds at O–H and loses Cl as HCl", "what_changes": "the hydroxide or amide that is grafted beneath", "here": "Hf(OH)₃"}], "method": {"slab": "The slab was cut from the bulk crystal, with two sheets of tetrahedra. Its lowest layers are held at the bulk's places, and their cut bonds are capped with H. Its top was annealed with the learned potential PET-MAD-S 1.6, and r²SCAN+rVV10 then chose among several forms. The cell has r²SCAN+rVV10's own lattice constants. For this record DFT relaxed all but the 40 held atoms of the slab's 118 (HfSi₃₂H₁₈O₆₇), in a periodic cell of 12.86 by 12.86 Å at 99° (1.63 nm²) that is 27.5 Å high.", "dft": "Plane-wave PAW DFT in our DFT code, with a cutoff of 540 eV (around which the plane waves fade out), the Γ point alone, Gaussian smearing of 0.01 eV and a dipole correction. Each gas is one molecule in a box, at the same cutoff. Structures were converged on r²SCAN+rVV10's own forces, to 0.03 eV/Å unless a doubt says otherwise, by our optimiser, in which a learned potential only chooses the next point. Each energy is then a single point with a search for lower electronic states, magnetic ones included. The values in HSE06-D3(BJ), rev-vdW-DF2, RPBE and ωB97M-V are such single points on r²SCAN+rVV10's structures, and not those methods' own minima or saddles. RPBE has no dispersion term, so can put a state that dispersion binds, as it does a large adsorbed molecule, far too high.", "search": "Paths were searched with the potential PET-MAD (PET-MAD-S 1.6, learned from r²SCAN without spin), with D3(BJ) added. From 8 choices of reacting atoms it relaxed 224 poses with the bonds half made, tried to climb from 32 of them to saddles, and drove the bonds from 20 other starts, and found 33 paths, repeats included. The choices were of these sorts: at an OH bonded to one Hf, with that group's own hydrogen; at an OH bonded to one Hf, with the proton of a neighbour, an OH bonded to one Hf. A second learned potential made 170 further searches for saddles and relaxed 200 poses of the adsorbed gas. 10 of the lowest paths were then tried in DFT. The record gives one that runs downhill from the gas if there is one, and otherwise the lowest, preferring those without side reactions. Each saddle has a negative curvature in DFT, and was followed down on both sides. A lower path, or another reaction altogether, may exist. Any barrier between the gas and the path's start wasn't searched for in DFT.", "zero_point_terms": "They are harmonic, from the vibrations of 8 atoms at and around the reacting bonds, with all the others held. Each is for r²SCAN+rVV10's own states, and needn't suit a method whose value is between others.", "warnings": "The optimiser's points go through the program's interface for dynamics, which can warn of a trajectory's energy whenever the search jumps to an unrelated structure. A real change of electronic state at a given structure shows against its single point, and is then listed as a doubt."}, "known_errors": ["This sort of step missed our check against measurements. Against 4 measured apparent activation energies, of silanes with silica's OH and of water with Al–CH₃, with zero-point terms added, r²SCAN+rVV10 was off by 0.27 eV on average (31% of their mean size), and too low in 2. On the same structures the error was 0.26 eV (30%) in HSE06-D3(BJ), 0.28 eV (33%) in rev-vdW-DF2, 0.48 eV (56%) in RPBE. Of 5 differences over 0.3 eV between those cases, r²SCAN+rVV10 had the right sign in 3, and was off by 0.45 eV (55%) on average. One reference was measured in supercritical CO₂, and one is our slope through two measured rates. No barrier of a metal precursor, or on a nitride, was checked. As a rough test of energies, one molecule's ligand exchanges in r²SCAN+rVV10 released this share of a whole cycle's measured heat, which includes the film's condensation: 72% for Al₂O₃.", "In 97 random steps of this kind, searched with one potential, a second search with twice the tries found a path more than 0.1 eV lower, or one with no barrier, in 16, where barriers averaged 0.9 eV. Three slower ones hadn't ended, and neither search can find a mechanism that wasn't among its routes.", "On our structures, mostly of non-metals, VASP's single points repeated 133 of r²SCAN+rVV10's barriers to 0.008 eV on average (1% of their mean size), and 159 reaction energies to 0.012 eV (1%). A finer k-mesh moved such values by under 0.01 eV on average (under 1%), and by 0.17 eV at most.", "Energies are electronic ones, extrapolated to no smearing, with no zero-point, thermal or entropy terms and no spin–orbit coupling. They hold for this slab and coverage, and the slab's size wasn't varied for this case."], "doubts": ["Some of these results are doubtful; see the notes after them."], "reacting_bonds": {"site_and_mechanism": "at an OH bonded to one Hf, with that group's own hydrogen", "bonds_to_form": ["H116–Cl121", "Zr119–O114"], "bonds_to_break": ["O114–H116"], "bonds_free_to_break_or_stay": ["Zr119–Cl121"]}, "outcome": "One saddle was found on the path. The path's largest rise is from the adsorbed complex to the products apart.", "values": [{"quantity": "barrier", "definition": "The energy of the saddle less that of the adsorbed complex. The path itself starts 0.32 eV above the latter, and no barrier between those two was calculated.", "eV": {"r²SCAN+rVV10": 1.21, "HSE06-D3(BJ)": 1.17, "rev-vdW-DF2": 1.05, "RPBE": 1.13, "ωB97M-V": 1.29}, "agreement": "The slab's 4 methods with dispersion span 0.24 eV, or 20% of r²SCAN+rVV10's value.", "zero_point_term_to_add_eV": {"r²SCAN+rVV10": -0.09}}, {"quantity": "saddle's energy from the gas"}, {"quantity": "reverse barrier", "definition": "The energy of the saddle less that of the path's end.", "eV": {"r²SCAN+rVV10": 0.01, "HSE06-D3(BJ)": 0.03, "rev-vdW-DF2": 0.01, "RPBE": 0.06, "ωB97M-V": 0.08}, "agreement": "The slab's 4 methods with dispersion span 0.07 eV.", "zero_point_term_to_add_eV": {"r²SCAN+rVV10": -0.02}}, {"quantity": "largest rise", "definition": "Each method's own largest rise from one state to a later one, between the reactants and the products, among the states that it calculated. In r²SCAN+rVV10 it's from the adsorbed complex to the products apart.", "eV": {"r²SCAN+rVV10": 1.47, "HSE06-D3(BJ)": 1.37, "rev-vdW-DF2": 1.25, "RPBE": 1.13, "ωB97M-V": 1.49}, "agreement": "The slab's 4 methods with dispersion span 0.24 eV, or 16% of r²SCAN+rVV10's value.", "zero_point_term_to_add_eV": {"r²SCAN+rVV10": -0.12}}, {"quantity": "adsorption energy", "definition": "The energy of the adsorbed complex less that of the reactants apart. It's negative where the gas binds, before it reacts. Only places near the reacting sites were searched.", "eV": null}, {"quantity": "reaction energy", "definition": "The energy of the products apart less that of the reactants apart. It's negative where the step releases energy. The surface after was relaxed from this path's end, and may not be in its lowest form.", "eV": {"r²SCAN+rVV10": -0.51, "HSE06-D3(BJ)": -0.59, "rev-vdW-DF2": -0.38, "RPBE": 0.1, "ωB97M-V": -0.62}, "agreement": "The slab's 4 methods with dispersion agree on the sign, and span 0.24 eV, or 47% of r²SCAN+rVV10's value. RPBE, without dispersion, has the opposite sign to r²SCAN+rVV10.", "zero_point_term_to_add_eV": {"r²SCAN+rVV10": -0.1}}, {"quantity": "reaction energy to the lowest product found", "definition": "The same equation's energy, to the lowest product of a separate search over sites and conformers, which a learned potential proposed and DFT relaxed. No path to that product was calculated. This case's series take this value. Its route or site, before it relaxed: at an OH on Hf, with the proton of a neighbour, an OH bonded to one Hf and one Si, with the protons on and beside the graft free to move. In it O104 is bonded to Si81 and Hf110; O105 is bonded to H115 and Si82; O111 is bonded to H113, Zr119 and Hf110; H113 is bonded to O111; O114 is bonded to H116 and Hf110; H115 is bonded to O105; H116 is bonded to O114; O117 is bonded to H118, Hf110 and Zr119; H118 is bonded to O117; Zr119 is bonded to O111, O117, Cl123, Cl121 and Cl122.", "eV": {"HSE06-D3(BJ)": -1.33, "rev-vdW-DF2": -1.1, "RPBE": -0.41, "ωB97M-V": -1.36}}, {"quantity": "reaction energy before anything leaves", "definition": "The energy of the path's end less that of the reactants apart.", "eV": {"r²SCAN+rVV10": -0.78, "HSE06-D3(BJ)": -0.82, "rev-vdW-DF2": -0.6, "RPBE": 0.44, "ωB97M-V": -0.9}, "agreement": "The slab's 4 methods with dispersion agree on the sign, and span 0.30 eV, or 38% of r²SCAN+rVV10's value. RPBE, without dispersion, has the opposite sign to r²SCAN+rVV10.", "zero_point_term_to_add_eV": {"r²SCAN+rVV10": -0.06}}, {"quantity": "desorption energy of what leaves", "definition": "The energy of the products apart less that of the path's end. It includes the surface's relaxation afterwards, and no barrier to it was searched for.", "eV": {"r²SCAN+rVV10": 0.27, "HSE06-D3(BJ)": 0.23, "rev-vdW-DF2": 0.21, "RPBE": -0.33, "ωB97M-V": 0.28}, "agreement": "The slab's 4 methods with dispersion agree on the sign, and span 0.07 eV, or 26% of r²SCAN+rVV10's value. RPBE, without dispersion, has the opposite sign to r²SCAN+rVV10.", "zero_point_term_to_add_eV": {"r²SCAN+rVV10": -0.04}}], "rate_constants": {"about": "log₁₀ of rates in s⁻¹ over one saddle at one site, by harmonic transition-state theory. Each takes its method's energies, and r²SCAN+rVV10's quantum vibrations of the atoms that the zero-point terms cover, with those under 50 cm⁻¹ raised to that. The spread is that of the methods with dispersion. It isn't the whole error, since tunnelling, other paths, anharmonic motion and the other atoms' entropy are left out. None is given where a barrier is too low for the theory, or from a molecule that the method binds by under 3kT. They haven't been checked against measurements, and aren't rates of growth or etching.", "tables": [{"of": "From the adsorbed complex over the saddle. The molecule can desorb instead, so this doesn't rank gases by how readily they react. The products lie above this saddle, so the whole step can be far slower.", "rates": [{"celsius": 100, "log10_per_second": {"r²SCAN+rVV10": -2.3, "HSE06-D3(BJ)": -1.9, "rev-vdW-DF2": -0.2, "RPBE": -1.3, "ωB97M-V": -3.5}, "spread_in_decades": 3.3}, {"celsius": 200, "log10_per_second": {"r²SCAN+rVV10": 0.9, "HSE06-D3(BJ)": 1.2, "rev-vdW-DF2": 2.5, "RPBE": 1.7, "ωB97M-V": 0.0}, "spread_in_decades": 2.5}, {"celsius": 300, "log10_per_second": {"r²SCAN+rVV10": 2.9, "HSE06-D3(BJ)": 3.2, "rev-vdW-DF2": 4.3, "RPBE": 3.6, "ωB97M-V": 2.2}, "spread_in_decades": 2.1}, {"celsius": 400, "log10_per_second": {"r²SCAN+rVV10": 4.4, "HSE06-D3(BJ)": 4.6, "rev-vdW-DF2": 5.6, "RPBE": 5.0, "ωB97M-V": 3.8}, "spread_in_decades": 1.8}]}, {"of": "Backwards from the path's end over the saddle. The molecule can desorb instead, so this doesn't rank gases by how readily they react.", "rates": [{"celsius": 100, "log10_per_second": {"r²SCAN+rVV10": null, "HSE06-D3(BJ)": null, "rev-vdW-DF2": null, "RPBE": null, "ωB97M-V": 11.3}}, {"celsius": 200, "log10_per_second": {"r²SCAN+rVV10": null, "HSE06-D3(BJ)": null, "rev-vdW-DF2": null, "RPBE": null, "ωB97M-V": 11.5}}, {"celsius": 300, "log10_per_second": {"r²SCAN+rVV10": null, "HSE06-D3(BJ)": null, "rev-vdW-DF2": null, "RPBE": null, "ωB97M-V": 11.6}}, {"celsius": 400, "log10_per_second": {"r²SCAN+rVV10": null, "HSE06-D3(BJ)": null, "rev-vdW-DF2": null, "RPBE": null, "ωB97M-V": 11.6}}]}]}, "notes": ["In the search for the lowest product the protons around the graft could move. So its bridging O usually keeps an H, with a neighbouring group having lost one instead, and the graft can gain a further bond to the surface. The equation shows neither."], "states": {"about": "All of these are r²SCAN+rVV10's, unless a key names another method. An atom's number is its place in the cell, and a bonded neighbour is any atom within about 1.3 times the sum of the covalent radii, which at a saddle can be a mere contact. Energies count from the surface before the step, with any arriving gas far away. An imaginary wavenumber is from DFT's curvature along a direction that the optimiser's model gave, so its size is a lower limit. Stiff vibrations are the harmonic ones above 1300 cm⁻¹, of the atoms around the reacting bonds alone. A slab's gap and edges are those of the whole thin slab at its k-points, surface states and underside included, so they aren't the material's own. Where a molecule has no bound empty level, its LUMO is a state of its box. The dipole is the whole cell's, and is positive where its positive end is on top.", "in_order": [{"state": "the surface before the step", "is": "a minimum", "lengths_Å": {"O114–H116": 0.96}, "stiff_vibrations_per_cm": [3882], "bonded_neighbours_Å": {"O114": "H116 0.96, Hf110 1.99", "H116": "O114 0.96"}, "bader_charges_e": {"O114": -1.26, "H116": 0.6}, "gap_eV": {"r²SCAN+rVV10": 6.48, "HSE06-D3(BJ)": 7.47}, "band_edges_from_the_vacuum_eV": {"r²SCAN+rVV10": {"highest_filled": -7.73, "lowest_empty": -1.25}, "HSE06-D3(BJ)": {"highest_filled": -8.62, "lowest_empty": -1.15}}, "dipole_e_Å": 0.34}, {"state": "the arriving gas", "is": "a molecule of ZrCl₄", "lengths_Å": {"Zr119–Cl121": 2.32}, "bonded_neighbours_Å": {"Zr119": "Cl121 2.32, Cl120 2.32, Cl123 2.32, Cl122 2.32", "Cl121": "Zr119 2.32"}, "bader_charges_e": {"Zr119": 2.35, "Cl121": -0.59}, "homo_lumo_gap_eV": {"r²SCAN+rVV10": 5.3, "HSE06-D3(BJ)": 6.2}}, {"state": "the adsorbed complex", "is": "a minimum off the path, the lowest that was found with the gas whole and none of the step's bonds parted, which may lie at another site", "energy_eV": -1.97, "lengths_Å": {"Zr119–Cl121": 2.39, "Zr119–O111": 2.12, "Zr119–O117": 2.23}, "stiff_vibrations_per_cm": [3887], "bonded_neighbours_Å": {"O111": "H113 0.96, Zr119 2.12, Hf110 2.15", "O117": "H118 0.96, Hf110 2.07, Zr119 2.23", "Zr119": "O111 2.12, O117 2.23, Cl123 2.37, Cl120 2.38, Cl121 2.39, Cl122 2.72", "Cl121": "Zr119 2.39"}, "bader_charges_e": {"O111": -1.29, "O117": -1.27, "Zr119": 2.51, "Cl121": -0.65, "sum over the atoms from the gas": -0.09}, "gap_eV": {"r²SCAN+rVV10": 4.87, "HSE06-D3(BJ)": 5.81}, "dipole_e_Å": -0.33, "other_bonds_since_the_reactants": "Hf110–Cl122, O111–Zr119 and O117–Zr119 formed"}, {"state": "the path's start", "is": "a minimum", "energy_eV": -1.65, "lengths_Å": {"H116–Cl121": 2.66, "Zr119–O114": 2.23, "O114–H116": 0.96, "Zr119–Cl121": 2.37}, "other_bonds_since_the_reactants": "O105–Zr119 and Hf110–Cl123 formed"}, {"state": "the saddle", "is": "a saddle", "energy_eV": -0.77, "lengths_Å": {"H116–Cl121": 1.33, "Zr119–O114": 2.0, "O114–H116": 1.7, "Zr119–Cl121": 2.89}, "angles_deg": {"O114–H116–Cl121": 140, "Zr119–Cl121–H116": 63, "H116–O114–Zr119": 88, "Cl121–Zr119–O114": 68}, "imaginary_wavenumber_per_cm": 60, "stiff_vibrations_per_cm": [2320], "bonded_neighbours_Å": {"O114": "Hf110 1.96, Zr119 2.00", "H116": "Cl121 1.33", "Zr119": "O114 2.00, O105 2.32, Cl122 2.35, Cl123 2.40, Cl120 2.42, Cl121 2.89", "Cl121": "H116 1.33, Zr119 2.89"}, "bader_charges_e": {"O114": -1.27, "H116": 0.41, "Zr119": 2.51, "Cl121": -0.4}, "gap_eV": {"r²SCAN+rVV10": 4.68, "HSE06-D3(BJ)": 5.64}, "dipole_e_Å": -0.36, "other_bonds_since_the_reactants": "O105–Zr119 formed"}, {"state": "the path's end", "is": "a minimum", "energy_eV": -0.78, "lengths_Å": {"H116–Cl121": 1.29, "Zr119–O114": 1.96, "O114–H116": 2.45, "Zr119–Cl121": 2.88}, "stiff_vibrations_per_cm": [2889], "bonded_neighbours_Å": {"O114": "Hf110 1.95, Zr119 1.96", "H116": "Cl121 1.29", "Zr119": "O114 1.96, O105 2.33, Cl122 2.35, Cl123 2.41, Cl120 2.44, Cl121 2.88", "Cl121": "H116 1.29, Zr119 2.88"}, "bader_charges_e": {"O114": -1.26, "H116": 0.34, "Zr119": 2.51, "Cl121": -0.29}, "gap_eV": {"r²SCAN+rVV10": 4.7, "HSE06-D3(BJ)": 5.66}, "dipole_e_Å": -0.36, "other_bonds_since_the_reactants": "O105–Zr119 formed"}, {"state": "the surface after the step", "is": "a minimum", "lengths_Å": {"Zr119–O114": 1.89}, "bonded_neighbours_Å": {"O114": "Zr119 1.89, Hf110 1.98", "Zr119": "O114 1.89, O105 2.39, Cl122 2.36, Cl120 2.37, Cl123 2.46"}, "bader_charges_e": {"O114": -1.23, "Zr119": 2.48}, "gap_eV": {"r²SCAN+rVV10": 4.94, "HSE06-D3(BJ)": 5.89}, "band_edges_from_the_vacuum_eV": {"r²SCAN+rVV10": {"highest_filled": -7.88, "lowest_empty": -2.94}, "HSE06-D3(BJ)": {"highest_filled": -8.5, "lowest_empty": -2.62}}, "dipole_e_Å": -0.45, "other_bonds_since_the_reactants": "O105–Zr119 formed"}, {"state": "the leaving gas", "is": "a molecule of HCl", "lengths_Å": {"H116–Cl121": 1.28}, "stiff_vibrations_per_cm": [2970], "bonded_neighbours_Å": {"H116": "Cl121 1.28", "Cl121": "H116 1.28"}, "bader_charges_e": {"H116": 0.29, "Cl121": -0.29}, "homo_lumo_gap_eV": {"r²SCAN+rVV10": 7.77, "HSE06-D3(BJ)": 8.29}}]}, "structures": {"about": "Positions in Å of the reacting groups and the atoms that hold them, with the vacuum along +z. The slab is periodic in its plane, so two bonded atoms may be printed a cell apart. The minima and saddles are r²SCAN+rVV10's.", "the path's start": "O105 1.25 14.71 14.14; Hf110 2.56 11.26 15.47; O114 2.98 13.20 16.01; H116 3.86 13.57 15.87; Zr119 1.57 14.88 16.45; Cl120 -0.15 16.54 16.28; Cl121 3.49 16.20 16.00; Cl122 1.67 14.61 18.77; Cl123 0.01 12.91 16.06", "the saddle": "O105 1.26 14.45 14.07; Hf110 2.56 11.18 15.39; O114 2.72 13.04 15.99; H116 4.02 14.09 15.68; Zr119 1.59 14.65 16.36; Cl120 1.03 16.92 15.74; Cl121 4.28 15.39 15.58; Cl122 2.07 14.96 18.64; Cl123 -0.53 13.54 16.51", "the path's end": "O105 1.25 14.44 14.06; Hf110 2.56 11.20 15.40; O114 2.66 13.04 16.02; H116 4.60 14.52 15.76; Zr119 1.52 14.60 16.37; Cl120 0.89 16.87 15.74; Cl121 4.09 15.70 15.70; Cl122 1.94 14.92 18.66; Cl123 -0.60 13.45 16.46"}, "notes_on_the_results": {"doubts": ["This path's product lies 0.7 eV above the lowest that was found in r²SCAN+rVV10, so the rise to it is this path's alone, and the step's may be far lower."]}, "run_times": ["search for the lowest product with the learned potential PET-MAD and D3(BJ), 5 runs (117 to 123 atoms): 284 to 749 s each on 16 vCPUs (AMD EPYC, Intel Xeon).", "first guesses at the step's saddles with the learned potential PET-MAD and D3(BJ), 5 runs (117 to 123 atoms): 249 to 491 s each on 16 vCPUs (AMD EPYC, Intel Xeon).", "relaxations with a learned potential, and not DFT, 6 runs (115 to 123 atoms): 28 to 66 s each on one shared H100.", "checks of the proposed structures with the learned potential PET-MAD and D3(BJ), 6 runs (117 to 123 atoms): 30 to 971 s each on 8 vCPUs (AMD EPYC, Intel Xeon).", "r²SCAN+rVV10 relaxation in our DFT code, with the learned potential PET-MAD choosing the steps, 30 runs (112 to 123 atoms): 25 to 188 s each on 16 vCPUs (AMD EPYC, Intel Xeon).", "r²SCAN+rVV10 single point in our DFT code, with a search for lower electronic states, 33 runs (112 to 123 atoms): 40 to 228 s each on 16 vCPUs (AMD EPYC, Intel Xeon).", "r²SCAN+rVV10 relaxation of a molecule in our DFT code, with the learned potential PET-MAD choosing the steps, 4 runs (2 to 5 atoms): 12 to 17 s each on 8 vCPUs (AMD EPYC).", "r²SCAN+rVV10 single point of a molecule in our DFT code, with a search for lower electronic states, 4 runs (2 to 5 atoms): 15 to 46 s each on 8 vCPUs (AMD EPYC, Intel Xeon).", "search for the step's paths with the learned potential PET-MAD and D3(BJ) (123 atoms): 4,055 s on 16 vCPUs (AMD EPYC).", "searches for saddles and their ends with a learned potential, and not DFT, 3 runs (123 atoms): 24 to 182 s each on one shared H100.", "turning groups about their bonds, with no energies: 4 s on 4 vCPUs (AMD EPYC).", "r²SCAN+rVV10 search for saddles and their ends in our DFT code, with the learned potential PET-MAD choosing the steps (123 atoms): 2,342 s on 16 vCPUs (AMD EPYC).", "relaxations with the learned potential PET-MAD and D3(BJ), 2 runs (121 atoms): 110 to 258 s each on 16 vCPUs (AMD EPYC, Intel Xeon).", "rev-vdW-DF2 single point in our DFT code, with a search for lower electronic states, 2 runs (118 to 121 atoms): 37 to 55 s each on 16 vCPUs (AMD EPYC).", "RPBE single point in our DFT code, with a search for lower electronic states, 2 runs (118 to 121 atoms): 29 to 33 s each on 16 vCPUs (AMD EPYC).", "HSE06-D3(BJ) single point in our DFT code, with a search for lower electronic states (121 atoms): 14 s on one H100.", "ωB97M-V single point in our DFT code, with a search for lower electronic states (121 atoms): 38 s on one H100.", "rev-vdW-DF2 single point of a molecule in our DFT code, with a search for lower electronic states, 2 runs (2 to 5 atoms): 18 s each on 8 vCPUs (AMD EPYC, Intel Xeon).", "RPBE single point of a molecule in our DFT code, with a search for lower electronic states, 2 runs (2 to 5 atoms): 8 to 11 s each on 8 vCPUs (AMD EPYC, Intel Xeon).", "HSE06-D3(BJ) single point of a molecule in our DFT code, with a search for lower electronic states, 2 runs (2 to 5 atoms): 18 to 23 s each on 8 vCPUs (AMD EPYC, Intel Xeon).", "ωB97M-V single point of a molecule in our DFT code, with a search for lower electronic states, 2 runs (2 to 5 atoms): 43 to 63 s each on 8 vCPUs (AMD EPYC, Intel Xeon).", "HSE06-D3(BJ) single point in our DFT code, with a search for lower electronic states (118 atoms): 17 s on one H200.", "ωB97M-V single point in our DFT code, with a search for lower electronic states (118 atoms): 29 s on one H200.", "rev-vdW-DF2 single points on 4 structures in our DFT code, with a search for lower electronic states (123 atoms): 186 s on 16 vCPUs (AMD EPYC).", "RPBE single points on 4 structures in our DFT code, with a search for lower electronic states (123 atoms): 142 s on 16 vCPUs (AMD EPYC).", "HSE06-D3(BJ) single points on 4 structures in our DFT code, with a search for lower electronic states (123 atoms): 60 s on one H100.", "ωB97M-V single points on 4 structures in our DFT code, with a search for lower electronic states (123 atoms): 144 s on one H100.", "r²SCAN+rVV10 force constants by finite differences in our DFT code, 5 runs (118 to 123 atoms): 206 to 591 s each on 16 vCPUs (AMD EPYC).", "r²SCAN+rVV10 force constants by finite differences in our DFT code, 2 runs (2 to 5 atoms): 51 to 84 s each on 8 vCPUs (AMD EPYC, Intel Xeon)."]}